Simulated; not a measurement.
{"material": "Tl(0001) on Ti₂N(111) (anti-rutile structure)", "family": "metal films on conducting carbides and nitrides", "design": {"metal": "Tl(0001)", "substrate": "Ti2N(111)"}, "interface": "Tl(0001) on Ti₂N(111) (anti-rutile structure)", "metal_structure": "hcp", "model": "A clean film on a clean face, at 0 K. It is strained to a common cell with at least six of its atoms to a layer, and never to a smaller one or a multiple of that, even where the two lattices match, so it usually meets the face at many different sites. The work of adhesion is the work to part them, or twice the metal's surface energy if that is less. The contact angle follows from it by the Young–Dupré equation.", "method": "r²SCAN+rVV10 with PAW at 450 eV, in the DFT code. The learned potential PET-MAD searched for the face's reconstruction and the film's placing, and DFT relaxed the lowest that it found, with the ceramic's lower half held and the film's outer layers rigid. There is no dipole correction. Each material's crystal and surface energy, and an insulator's band edges, were calculated once beforehand, and aren't among this design's timed runs.", "check_against_measurements": {"summary": "The work of adhesion was compared with published wetting, mostly read at second hand (Samsonov 1980, Xiao 1996, Nicholas 1998, Frage 2002, and others). Nearly all is of liquid drops, whose works were divided by 0.78, the median ratio of the liquids' measured tensions to the calculated surface energies. Only six pairs on these crystals were scored, too few for a verdict. Changes between Ag, Cu, Co and Ni on TiN were 0.89 J/m² off, against 1.68 for predicting none. The one change of substrate was 2.7 J/m² off, against a single doubtful angle for Co on ZrN, so the least change is supported only for a change of metal. On TiN and TiC, Ag, Cu, Co and Sn came out 0.5 to 1.2 J/m² too high. Pairs that reacted in the laboratory or were disputed were left out, though some are allowed here, such as Co on TiC. The angle was not scored, and the height is unchecked. Those six are all on the rock salt structure. Two that were found later, Cu on Mo₂C and Ag on Ti₂SnC, were missed by 0.1 and 0.2 J/m². The second was calculated to wet fully, so its value is just twice silver's surface energy. The other structures are unchecked, as are films of Sb, Bi and compounds.", "properties": {"work of adhesion": {"bar": "missed, with an error in a change of 1.30 J/m² where at most 0.45 was allowed, on 4 independent changes where 8 were needed", "least_change_taken_as_resolved": "1.5 J/m²"}}}, "caution": "Some of these results are doubtful; see the notes after them.", "work_of_adhesion_J_per_m2": 0.94, "work_to_part_J_per_m2": 1.44, "work_to_part_before_sides_relax_J_per_m2": 1.65, "work_to_part_by_PET_MAD_J_per_m2": 1.23, "given_back_as_sides_relax_J_per_m2": {"film": 0.12, "ceramic": 0.1}, "contact_angle_degrees": 0, "metal_surface_energy_J_per_m2": 0.47, "ceramic_surface_energy_mean_of_both_faces_J_per_m2": 2.54, "first_layer_above_highest_ceramic_atom_angstrom": 2.5, "first_layer_to_nearest_ceramic_atom": {"Tl–Ti": {"least_angstrom": 2.86, "mean_angstrom": 3.05, "film_atoms": 12, "film_atoms_near_the_least": 11, "near_means_within_angstrom": 0.35}, "Tl–N": {"least_angstrom": 2.81, "mean_angstrom": 3.33, "film_atoms": 12, "film_atoms_near_the_least": 4, "near_means_within_angstrom": 0.35}}, "in_the_top_angstrom_of_a_cell_of_the_bare_face": "2 N and 4 Ti", "area_angstrom2": 128.4, "film_principal_strains": [0.0168, -0.0019], "angle_as_laid_between_film_shortest_in_plane_bond_and_face_shortest_repeat_degrees": 7.5, "k_mesh": [4, 2, 1], "crystals": ["Ti₂N is indexed in P42/mnm, with a = 4.925 Å, c = 3.019 Å, as DFT relaxed it. It started from the Crystallography Open Database's entry 1100031, which PET-MAD relaxed first."], "structure_relaxed_by_PET_MAD": {"cell_angstrom": [[-4.199, 5.557, 0.0], [-14.708, -11.114, 0.0], [0.0, 0.0, 29.174]], "elements": ["Ti", "Ti", "Ti", "Ti", "Ti", "Ti", "Ti", "Ti", "Ti", "Ti", "Ti", "Ti", "N", "N", "N", "N", "Ti", "Ti", "Ti", "Ti", "N", "N", "N", "N", "Ti", "Ti", "Ti", "Ti", "N", "N", "N", "N", "Ti", "Ti", "Ti", "Ti", "Ti", "Ti", "Ti", "Ti", "Ti", "Ti", "Ti", "Ti", "N", "N", "N", "N", "Ti", "Ti", "Ti", "Ti", "Ti", "Ti", "Ti", "Ti", "Ti", "Ti", "Ti", "Ti", "N", "N", "N", "N", "Ti", "Ti", "Ti", "Ti", "N", "N", "N", "N", "Ti", "Ti", "Ti", "Ti", "Ti", "Ti", "Ti", "Ti", "Ti", "Ti", "Ti", "Ti", "N", "N", "N", "N", "Ti", "Ti", "Ti", "Ti", "N", "N", "N", "N", "Tl", "Tl", "Tl", "Tl", "Tl", "Tl", "Tl", "Tl", "Tl", "Tl", "Tl", "Tl", "Tl", "Tl", "Tl", "Tl", "Tl", "Tl", "Tl", "Tl", "Tl", "Tl", "Tl", "Tl", "Tl", "Tl", "Tl", "Tl", "Tl", "Tl", "Tl", "Tl", "Tl", "Tl", "Tl", "Tl", "Tl", "Tl", "Tl", "Tl", "Tl", "Tl", "Tl", "Tl", "Tl", "Tl", "Tl", "Tl"], "positions_angstrom": [[-10.179, -3.347, 5.558], [-8.602, 2.21, 5.558], [-2.825, 2.21, 5.558], [-15.956, -3.347, 5.558], [-7.257, -2.943, 5.78], [-5.68, 2.614, 5.78], [-14.611, -8.5, 5.78], [-13.034, -2.943, 5.78], [-9.037, -0.633, 5.756], [-3.261, -0.633, 5.756], [-16.391, -6.19, 5.756], [-10.615, -6.19, 5.756], [-11.805, -4.554, 5.5], [-6.029, -4.554, 5.5], [-4.451, 1.003, 5.5], [-13.382, -10.11, 5.5], [-6.088, -0.209, 5.914], [-0.312, -0.209, 5.914], [-13.442, -5.766, 5.914], [-7.666, -5.766, 5.914], [-8.931, -2.378, 6.795], [-3.154, -2.378, 6.795], [-16.284, -7.935, 6.795], [-10.508, -7.935, 6.795], [-11.745, -4.508, 7.736], [-5.968, -4.508, 7.736], [-4.391, 1.049, 7.736], [-13.322, -10.065, 7.736], [-6.059, -0.206, 7.95], [-0.282, -0.206, 7.95], [-13.413, -5.763, 7.95], [-7.636, -5.763, 7.95], [-8.859, -4.095, 7.94], [-7.281, 1.461, 7.94], [-1.505, 1.461, 7.94], [-14.635, -4.095, 7.94], [-10.582, -1.84, 7.915], [-4.805, -1.84, 7.915], [-3.228, 3.717, 7.915], [-12.159, -7.396, 7.915], [-7.709, -1.424, 8.15], [-1.933, -1.424, 8.15], [-15.063, -6.981, 8.15], [-9.287, -6.981, 8.15], [-10.509, -3.576, 9.091], [-4.732, -3.576, 9.091], [-3.155, 1.981, 9.091], [-12.086, -9.133, 9.091], [-5.897, -0.218, 10.021], [-0.138, -0.201, 10.018], [-13.25, -5.775, 10.02], [-7.492, -5.76, 10.018], [-10.366, -5.193, 10.395], [-8.788, 0.362, 10.372], [-3.012, 0.363, 10.396], [-16.139, -5.198, 10.369], [-12.22, -3.058, 10.164], [-6.452, -3.07, 10.145], [-4.865, 2.499, 10.167], [-13.803, -8.628, 10.146], [-7.606, -1.363, 10.234], [-1.832, -1.358, 10.255], [-14.956, -6.922, 10.233], [-9.187, -6.915, 10.254], [-9.347, -2.489, 10.39], [-3.58, -2.47, 10.396], [-16.695, -8.05, 10.39], [-10.933, -8.027, 10.395], [-12.224, -4.662, 11.385], [-6.455, -4.654, 11.385], [-4.87, 0.894, 11.388], [-13.804, -10.215, 11.384], [-7.507, -1.43, 12.28], [-5.935, 4.124, 12.314], [-14.851, -6.99, 12.281], [-13.289, -1.43, 12.313], [-10.194, -0.714, 12.554], [-4.42, -0.703, 12.628], [-17.538, -6.279, 12.542], [-11.779, -6.261, 12.621], [-8.239, -4.233, 12.377], [-6.654, 1.334, 12.349], [-15.585, -9.792, 12.382], [-14.002, -4.225, 12.352], [-9.231, -2.475, 12.518], [-3.468, -2.472, 12.515], [-16.578, -8.036, 12.517], [-10.82, -8.031, 12.515], [-10.96, -3.527, 12.664], [-5.176, -3.527, 12.639], [-3.597, 2.027, 12.665], [-12.524, -9.091, 12.636], [-8.378, 0.288, 12.59], [-2.611, 0.294, 12.611], [-15.727, -5.273, 12.593], [-9.97, -5.263, 12.617], [-4.305, -4.914, 15.389], [-6.314, -2.026, 14.95], [-9.402, -2.989, 15.44], [-10.594, -6.904, 15.521], [-11.646, -0.412, 14.992], [-12.669, -4.01, 15.064], [-13.733, -7.771, 14.959], [-14.815, -11.562, 14.968], [-15.818, -5.12, 15.388], [-16.819, -8.673, 15.512], [-3.239, -1.134, 15.579], [-5.335, 1.616, 15.034], [-3.882, -2.888, 18.205], [-5.965, -0.03, 17.887], [-7.227, -3.224, 17.958], [-8.772, -6.189, 18.097], [-9.531, -0.643, 18.153], [-11.162, -3.675, 18.079], [-12.73, -6.654, 18.011], [-13.998, -9.853, 17.869], [-14.6, -3.71, 18.12], [-16.053, -7.014, 18.214], [-17.319, -10.463, 18.282], [-19.442, -7.697, 17.887], [-5.581, -3.696, 20.916], [-7.68, -0.917, 20.916], [-9.082, -4.159, 20.916], [-10.484, -7.4, 20.916], [-11.182, -1.38, 20.916], [-12.583, -4.622, 20.916], [-13.984, -7.863, 20.916], [-15.386, -11.105, 20.916], [-16.084, -5.085, 20.916], [-17.486, -8.326, 20.916], [-4.18, -0.454, 20.916], [-6.279, 2.324, 20.916], [-3.947, -2.461, 23.674], [-6.046, 0.318, 23.674], [-7.448, -2.924, 23.674], [-8.849, -6.165, 23.674], [-9.547, -0.145, 23.674], [-10.949, -3.387, 23.674], [-12.35, -6.628, 23.674], [-13.752, -9.87, 23.674], [-14.45, -3.85, 23.674], [-15.851, -7.091, 23.674], [-17.253, -10.333, 23.674], [-19.352, -7.554, 23.674]]}, "structure_relaxed_by_DFT": {"cell_angstrom": [[-4.199, 5.557, 0.0], [-14.708, -11.114, 0.0], [0.0, 0.0, 29.174]], "elements": ["Ti", "Ti", "Ti", "Ti", "Ti", "Ti", "Ti", "Ti", "Ti", "Ti", "Ti", "Ti", "N", "N", "N", "N", "Ti", "Ti", "Ti", "Ti", "N", "N", "N", "N", "Ti", "Ti", "Ti", "Ti", "N", "N", "N", "N", "Ti", "Ti", "Ti", "Ti", "Ti", "Ti", "Ti", "Ti", "Ti", "Ti", "Ti", "Ti", "N", "N", "N", "N", "Ti", "Ti", "Ti", "Ti", "Ti", "Ti", "Ti", "Ti", "Ti", "Ti", "Ti", "Ti", "N", "N", "N", "N", "Ti", "Ti", "Ti", "Ti", "N", "N", "N", "N", "Ti", "Ti", "Ti", "Ti", "Ti", "Ti", "Ti", "Ti", "Ti", "Ti", "Ti", "Ti", "N", "N", "N", "N", "Ti", "Ti", "Ti", "Ti", "N", "N", "N", "N", "Tl", "Tl", "Tl", "Tl", "Tl", "Tl", "Tl", "Tl", "Tl", "Tl", "Tl", "Tl", "Tl", "Tl", "Tl", "Tl", "Tl", "Tl", "Tl", "Tl", "Tl", "Tl", "Tl", "Tl", "Tl", "Tl", "Tl", "Tl", "Tl", "Tl", "Tl", "Tl", "Tl", "Tl", "Tl", "Tl", "Tl", "Tl", "Tl", "Tl", "Tl", "Tl", "Tl", "Tl", "Tl", "Tl", "Tl", "Tl"], "positions_angstrom": [[-10.179, -3.347, 5.558], [-8.602, 2.21, 5.558], [-2.825, 2.21, 5.558], [-15.956, -3.347, 5.558], [-7.257, -2.943, 5.78], [-5.68, 2.614, 5.78], [-14.611, -8.5, 5.78], [-13.034, -2.943, 5.78], [-9.037, -0.633, 5.756], [-3.261, -0.633, 5.756], [-16.391, -6.19, 5.756], [-10.615, -6.19, 5.756], [-11.805, -4.554, 5.5], [-6.029, -4.554, 5.5], [-4.451, 1.003, 5.5], [-13.382, -10.11, 5.5], [-6.088, -0.209, 5.914], [-0.312, -0.209, 5.914], [-13.442, -5.766, 5.914], [-7.666, -5.766, 5.914], [-8.931, -2.378, 6.795], [-3.154, -2.378, 6.795], [-16.284, -7.935, 6.795], [-10.508, -7.935, 6.795], [-11.745, -4.508, 7.736], [-5.968, -4.508, 7.736], [-4.391, 1.049, 7.736], [-13.322, -10.065, 7.736], [-6.059, -0.206, 7.95], [-0.282, -0.206, 7.95], [-13.413, -5.763, 7.95], [-7.636, -5.763, 7.95], [-8.859, -4.095, 7.94], [-7.281, 1.461, 7.94], [-1.505, 1.461, 7.94], [-14.635, -4.095, 7.94], [-10.582, -1.84, 7.915], [-4.805, -1.84, 7.915], [-3.228, 3.717, 7.915], [-12.159, -7.396, 7.915], [-7.709, -1.424, 8.15], [-1.933, -1.424, 8.15], [-15.063, -6.981, 8.15], [-9.287, -6.981, 8.15], [-10.509, -3.576, 9.091], [-4.732, -3.576, 9.091], [-3.155, 1.981, 9.091], [-12.086, -9.133, 9.091], [-5.914, -0.2, 10.024], [-0.158, -0.192, 10.019], [-13.266, -5.759, 10.025], [-7.513, -5.746, 10.019], [-10.399, -5.228, 10.369], [-8.824, 0.326, 10.336], [-3.045, 0.327, 10.364], [-16.175, -5.234, 10.334], [-12.201, -3.062, 10.18], [-6.436, -3.073, 10.15], [-4.849, 2.494, 10.176], [-13.789, -8.633, 10.147], [-7.614, -1.374, 10.22], [-1.843, -1.371, 10.246], [-14.962, -6.932, 10.223], [-9.195, -6.927, 10.245], [-9.323, -2.534, 10.368], [-3.559, -2.515, 10.386], [-16.673, -8.092, 10.369], [-10.91, -8.073, 10.384], [-12.2, -4.677, 11.405], [-6.433, -4.665, 11.39], [-4.852, 0.884, 11.402], [-13.784, -10.227, 11.388], [-7.515, -1.452, 12.242], [-5.945, 4.102, 12.3], [-14.854, -7.016, 12.252], [-13.295, -1.453, 12.299], [-10.207, -0.76, 12.53], [-4.427, -0.74, 12.633], [-17.544, -6.321, 12.522], [-11.779, -6.304, 12.632], [-8.218, -4.26, 12.387], [-6.649, 1.287, 12.365], [-15.567, -9.818, 12.386], [-13.991, -4.268, 12.367], [-9.226, -2.514, 12.503], [-3.46, -2.511, 12.514], [-16.571, -8.073, 12.505], [-10.809, -8.073, 12.513], [-10.948, -3.575, 12.696], [-5.172, -3.574, 12.668], [-3.588, 1.987, 12.68], [-12.518, -9.138, 12.65], [-8.399, 0.251, 12.576], [-2.616, 0.266, 12.604], [-15.741, -5.308, 12.577], [-9.971, -5.295, 12.619], [-4.308, -4.814, 15.401], [-6.321, -1.934, 14.885], [-9.378, -2.959, 15.365], [-10.544, -6.97, 15.476], [-11.642, -0.353, 14.983], [-12.658, -4.085, 15.069], [-13.712, -7.703, 14.915], [-14.835, -11.601, 14.951], [-15.848, -5.108, 15.378], [-16.772, -8.69, 15.432], [-3.218, -1.208, 15.531], [-5.318, 1.527, 15.007], [-3.92, -2.778, 18.2], [-5.991, 0.072, 17.827], [-7.223, -3.148, 17.883], [-8.749, -6.138, 18.031], [-9.522, -0.594, 18.082], [-11.082, -3.643, 18.031], [-12.69, -6.631, 17.938], [-14.01, -9.821, 17.811], [-14.538, -3.703, 18.06], [-16.055, -6.995, 18.131], [-17.322, -10.443, 18.196], [-19.46, -7.699, 17.813], [-5.588, -3.72, 20.775], [-7.688, -0.941, 20.775], [-9.089, -4.183, 20.775], [-10.491, -7.424, 20.775], [-11.189, -1.404, 20.775], [-12.59, -4.646, 20.775], [-13.992, -7.887, 20.775], [-15.393, -11.129, 20.775], [-16.091, -5.109, 20.775], [-17.493, -8.35, 20.775], [-4.187, -0.478, 20.775], [-6.286, 2.3, 20.775], [-3.954, -2.485, 23.533], [-6.054, 0.294, 23.533], [-7.455, -2.948, 23.533], [-8.857, -6.189, 23.533], [-9.555, -0.169, 23.533], [-10.956, -3.411, 23.533], [-12.358, -6.652, 23.533], [-13.759, -9.894, 23.533], [-14.457, -3.874, 23.533], [-15.859, -7.115, 23.533], [-17.26, -10.357, 23.533], [-19.36, -7.578, 23.533]]}, "work_of_adhesion_is_capped": "The calculated work to part is larger than the metal's own work of cohesion, so the work of adhesion is the latter. The work to part is the interface's, and a margin of under about 0.1 J/m² doesn't settle which would break first.", "notes_on_the_results": {"warnings": ["The first layer's atoms have moved sideways against one another by 1.0 Å in rms, so that layer has turned or rearranged under the rest of the film, and the results are for that structure. In PET-MAD this placing takes 1.23 J/m² to part, against a median of 1.23 for all 16."]}, "run_times": ["search of a film's placings with PET-MAD (144 atoms): 106 s on 16 vCPUs (AMD EPYC).", "r²SCAN+rVV10 relaxation of a slab, 5 runs (48 to 144 atoms): 100 to 562 s each on 16 vCPUs (AMD EPYC)."]}